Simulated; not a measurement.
{"formula": "Ag2Au9Zn", "space_group": "P4/mmm", "property": "plasma frequency and Fermi velocity", "method": {"name": "r²SCAN", "program": "The DFT code and BoltzTraP2 26.3.1", "known_error": "In our tests on 28 metals, its plasma frequencies missed the measured ones by 13% in the median and were mostly too high, most of all in the magnets Fe and FeSn, at 1.7 and 2.6 times the measured."}, "notes": ["BoltzTraP2 interpolated the bands from 4232 irreducible k-points. The sums over the Fermi surface are at 300 K, without spin–orbit coupling. The plasma frequency is Drude's, unscreened. All electrons are taken to have one mean free path λ, which isn't calculated. Correlations that make electrons heavier are left out."], "values": {"plasma_frequency_eV": 7.48, "rms_fermi_velocity_1e5_m_per_s": 11.5, "resistivity_times_mean_free_path_1e-16_ohm_m2": 10.4, "lowest_plasma_frequency_eV": 7.36, "highest_plasma_frequency_eV": 7.54, "resistivity_times_mean_free_path_along_best_axis_1e-16_ohm_m2": 10.2, "resistivity_times_mean_free_path_along_worst_axis_1e-16_ohm_m2": 10.8}, "structure": {"cell": {"a": 4.107, "c": 12.209}, "sites": [["Ag", "2g", 0, 0, 0.3315], ["Au", "1c", 0.5, 0.5, 0], ["Au", "2e", 0, 0.5, 0.5], ["Au", "2h", 0.5, 0.5, 0.3309], ["Au", "4i", 0, 0.5, 0.1611], ["Zn", "1a", 0, 0, 0]], "relaxed_in": "r²SCAN", "starting_structure": "a calculated one from the Alexandria database"}, "ground_state": {"method": "r²SCAN", "program": "dft", "energy_above_hull_meV_per_atom": 8, "magnetic_order": "none"}, "notes_on_the_results": {"notes": ["The plasma frequency is 7.54 eV in the ab plane and 7.36 along c, with a root mean square of 7.48. On their own k-mesh, these sums have 0.28 states per eV and atom at the Fermi level.", "The resistivity times λ is 10.2 × 10⁻¹⁶ Ω m² in the ab plane and 10.8 along c, with a harmonic mean of 10.4."]}, "run_times": {"this_property": ["r²SCAN single point with band energies (12 atoms, 256 k-points, bands at 50 k-points): 29 s on 4 vCPUs (AMD EPYC).", "r²SCAN single point with band energies, 17 runs (12 atoms, 256 k-points): from 13 s (bands at 112 k-points) to 35 s (bands at 320 k-points) on 16 vCPUs (AMD EPYC), summing to 7.2 min.", "BoltzTraP2, band interpolation and Boltzmann transport, 5 runs (12 atoms, 8 bands): from 16 s (50 irreducible k-points) to 29 s (1,632 irreducible k-points) on 4 vCPUs (AMD EPYC), summing to 1.8 min.", "BoltzTraP2, band interpolation and Boltzmann transport (12 atoms, 8 bands, 4,232 irreducible k-points): 78 s on 32 vCPUs (AMD EPYC).", "Together these used 2.8 vCPU-hours."]}}